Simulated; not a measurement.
{"formula": "InRhO3", "space_group": "Pnma", "property": "Seebeck coefficient against doping and temperature", "of": {"carriers": "electrons"}, "method": {"name": "Boltzmann equation at a constant relaxation time, on r²SCAN's bands with spin–orbit coupling", "program": "The DFT code and BoltzTraP2 26.3.1", "known_error": "In our tests on 18 doped crystals with gaps under 1 eV in r²SCAN, it missed 76 measured coefficients by 24 μV/K in the median, and nine in ten by under 100."}, "notes": ["BoltzTraP2 interpolated the bands from 191 k-points that symmetry leaves distinct, and misses further points near the edges by about 1 meV.", "Each mass is that of one parabolic band with as many electrons and the same conductivity or Seebeck coefficient. Those are of the electrons alone, and count the undoped crystal's own among them.", "The values without an axis are for grains of all orientations side by side.", "While one sign of carrier conducts, the coefficient depends on how the relaxation time changes with energy, and not on its length. The second set of values has scattering in proportion to the density of states, which in doped crystals missed measurements by more, nearly always falling short, and sometimes had the wrong sign.", "Doping only moves the Fermi level in the static crystal's bands, which is crude at 10²¹ per cm³. Phonon drag and polarons are left out, and whether the crystal can be so doped or so heated isn't calculated.", "The remaining notes are on the crystal's structure and ground state.", "A real form can lie above another if it is made at high pressure or temperature. DFT can also misrank two forms, as r²SCAN puts rutile above anatase, and hcp Co above bcc.", "The gap of an oxide of Zn, Cd, In or tetravalent Sn in r²SCAN is often half the real one."], "caution": "Some of these results are doubtful; see the notes after them.", "structure": {"cell": {"a": 5.435, "b": 7.729, "c": 5.255}, "sites": [["In", "4c", 0.0646, 0.25, 0.4744], ["Rh", "4a", 0, 0, 0], ["O", "4c", 0.431, 0.25, 0.6374], ["O", "8d", 0.1983, 0.5775, 0.695]], "relaxed_in": "r²SCAN", "starting_structure": "a calculated one from the Materials Project"}, "values": {"net_doping_per_cm3": [1e+18, 1e+19, 1e+20, 1e+21], "seebeck_coefficient_microvolt_per_K": {"300 K": [-471, -295, -201, -109], "600 K": [-710, -515, -330, -168], "900 K": [-378, -562, -392, -208]}, "seebeck_coefficient_with_scattering_by_density_of_states_microvolt_per_K": {"300 K": [-348, -163, -17, 7], "600 K": [-520, -324, -138, -25], "900 K": [-483, -410, -224, -77]}, "seebeck_coefficient_by_axis_microvolt_per_K": {"a": {"300 K": [-418, -235, -117, -65], "600 K": [-625, -432, -254, -136], "900 K": [87, -464, -357, -204]}, "b": {"300 K": [-507, -332, -233, -121], "600 K": [-739, -542, -353, -179], "900 K": [-601, -591, -405, -214]}, "c": {"300 K": [-467, -291, -197, -94], "600 K": [-692, -498, -312, -149], "900 K": [-223, -530, -374, -191]}}, "conductivity_over_relaxation_time_1e18_per_ohm_m_s": {"300 K": [0.044, 0.41, 2.8, 18], "600 K": [0.022, 0.21, 2.0, 17], "900 K": [0.055, 0.18, 1.7, 16]}, "conductivity_over_relaxation_time_by_axis_1e18_per_ohm_m_s": {"a": {"300 K": [0.036, 0.32, 1.6, 4.8], "600 K": [0.0093, 0.091, 0.77, 4.3], "900 K": [0.028, 0.061, 0.53, 4.1]}, "b": {"300 K": [0.058, 0.55, 4.4, 35], "600 K": [0.038, 0.38, 3.7, 34], "900 K": [0.09, 0.35, 3.4, 32]}, "c": {"300 K": [0.038, 0.35, 2.4, 15], "600 K": [0.017, 0.17, 1.6, 13], "900 K": [0.046, 0.14, 1.3, 11]}}, "undoped_seebeck_coefficient_microvolt_per_K": {"600 K": -346, "900 K": -246}, "undoped_seebeck_coefficient_with_scattering_by_density_of_states_microvolt_per_K": {"600 K": -728, "900 K": -471}, "undoped_seebeck_coefficient_by_axis_microvolt_per_K": {"a": {"600 K": 179, "900 K": 252}, "b": {"600 K": -707, "900 K": -551}, "c": {"600 K": -160, "900 K": -63}}, "undoped_conductivity_over_relaxation_time_1e18_per_ohm_m_s": {"600 K": 0.0011, "900 K": 0.048}, "undoped_conductivity_over_relaxation_time_by_axis_1e18_per_ohm_m_s": {"a": {"600 K": 0.00074, "900 K": 0.029}, "b": {"600 K": 0.0016, "900 K": 0.073}, "c": {"600 K": 0.001, "900 K": 0.043}}, "undoped_carriers_of_each_sign_per_cm3": {"600 K": 3.6e+16, "900 K": 1.9e+18}, "fermi_level_above_the_conduction_band_bottom_eV": {"300 K": [-0.06, 0.0, 0.07, 0.16], "600 K": [-0.25, -0.13, -0.01, 0.14], "900 K": [-0.39, -0.28, -0.1, 0.1]}, "conductivity_mass_in_electron_masses": {"300 K": [0.64, 0.69, 1.0, 1.6], "600 K": [1.3, 1.3, 1.4, 1.7], "900 K": [1.6, 1.6, 1.6, 1.8]}, "seebeck_mass_in_electron_masses": {"300 K": [0.84, 0.98, 2.1, 4.0], "600 K": [2.7, 2.7, 3.0, 3.6], "900 K": [3.2, 3.2, 3.3, 3.4]}, "highest_power_factor_over_relaxation_time_1e10_W_per_m_K2_s": {"300 K": 22, "600 K": 48, "900 K": 68}, "doping_at_that_power_factor_per_cm3": {"300 K": 7e+20, "600 K": 1e+21, "900 K": 1e+21}, "seebeck_coefficient_at_that_power_factor_microvolt_per_K": {"300 K": -128, "600 K": -168, "900 K": -208}, "gap_of_these_bands_eV": 0.91}, "ground_state": {"method": "r²SCAN", "program": "dft", "energy_above_hull_meV_per_atom": 47, "magnetic_order": "none"}, "notes_on_the_results": {"notes": ["The undoped crystal's own electrons and holes change the coefficient by 10 μV/K or more up to 10¹⁹ per cm³ at 900 K, and the second set's often at heavier doping and lower temperature too. Those values hang on the gap, and on giving electrons and holes the same relaxation time. r²SCAN usually makes a gap too narrow. HSE06 gives these bands a gap of 2.17 eV.", "The bands have a gap of 0.91 eV, against a gap of 0.92 eV without spin–orbit coupling.", "Within 0.3 eV of their bottom, the conduction bands have minima at Γ (one valley) and at the zone-boundary point k = (0.5, 0, 0.5) (one valley, shared by 2 bands, 0.12 eV higher). Here k is in the reciprocal axes of the conventional cell. Valleys with a barrier of under 15 meV between them count as one.", "The undoped values hang on the gap, and the coefficient above all on the assumption that electrons and holes have the same relaxation time. At 600 K they hold only for a perfect crystal, since a real one's defects can outnumber so few carriers. At 300 K the gap is too wide for the sums to give them.", "The highest power factor is sought among the dopings of 10¹⁷ to 10²¹ per cm³ that give the coefficient the carriers' own sign, and leave the Fermi level within 0.5 eV of the gap. At 600 and 900 K it is still rising at one of those limits.", "The remaining notes are on the crystal's structure and ground state.", "Another structure of this formula, one from the Materials Project in space group P2_1/c, lies 30 meV per atom below the crystal."]}, "run_times": {"this_property": ["r²SCAN+SOC single point with band energies, 3 runs (20 atoms, 90 k-points): from 29 s (bands at 29 k-points) to 72 s (bands at 149 k-points) on 16 vCPUs (AMD EPYC), summing to 2.3 min.", "BoltzTraP2, band interpolation and Boltzmann transport (20 atoms, 18 bands, 191 irreducible k-points): 7 s on 4 vCPUs (AMD EPYC).", "BoltzTraP2, band interpolation and search for valleys (20 atoms, 18 bands, 191 irreducible k-points): 3 s on 4 vCPUs (AMD EPYC).", "Together these used 37 vCPU-minutes."]}}